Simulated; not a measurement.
{"formula": "MgTiNiPt", "space_group": "F-43m", "property": "magnetic ground state among collinear orders", "method": {"name": "r²SCAN", "program": "dft", "known_error": "On metals of V to Ni other than oxides and halides in our tests, it told rightly whether a magnet has a net moment or is an antiferromagnet in 82 of 96, made strong magnets' net moments 14% too large on average, and gave moments to 13 of 22 that have no magnetic order. Its competing phases and elements may have used any of our builds. Put on one zero, their energies agreed within 0.13 meV per atom in nine of ten, but about one magnetic run in fifty ended in another state."}, "notes": ["The moments are spins alone, and a site's is that within a sphere whose radius is about 0.4 of its atom's shortest bond.", "The values with spin–orbit coupling rest on a further run, with no atom moved and the spins started along c. All the others leave it out.", "Plain r²SCAN's moments in the antiferromagnetic metals that we tested were about right where the measured ones are large, but 1 to 2 μB too high where those are about 2 μB or less. Plain r²SCAN also gives moments, small or large, to many metals that have no magnetic order."], "caution": "Some of these results are doubtful; see the notes after them.", "structure": {"cell": {"a": 6.151}, "sites": [["Mg", "4a", 0, 0, 0], ["Ti", "4b", 0.5, 0.5, 0.5], ["Ni", "4c", 0.25, 0.25, 0.25], ["Pt", "4d", 0.75, 0.75, 0.75]], "relaxed_in": "r²SCAN", "starting_structure": "a calculated one from the Alexandria database"}, "values": {"magnetic_order": "antiferromagnetic", "kind_of_order_is_decided_in_this_method": true, "net_moment_μB_per_formula_unit": 0.0, "site_moments_μB": {"Ni": [0.63, -0.63]}, "with_spin_orbit": {"sizes_of_spin_moments_μB": {"Ni": 0.64}}, "without_it_on_the_same_k_points": {"sizes_of_spin_moments_μB": {"Ni": 0.63}}, "list_of_orders": [{"order": "the ground state's order (spins opposed in half of the Ni–Ni pairs at 4.35 Å)", "energy_meV_per_magnetic_atom": -32}, {"order": "no moments", "energy_meV_per_magnetic_atom": 0}]}, "ground_state": {"method": "r²SCAN", "program": "dft", "energy_above_hull_meV_per_atom": 71}, "notes_on_the_results": {"notes": ["By their coarse meshes of k-points, the list's energies can be several meV off.", "Spins are opposed in half of the Ni–Ni pairs at 4.35 Å and in all at 6.15 Å. The spins form alternating (111) layers, 3.6 Å apart. Only some starts reach its moments, and DFT often gives such a metal moments that the real one lacks, so this one's may not be real.", "This is the lowest state found from six collinear starts. The list's distances and energies, per Ni, are from rougher runs with fewer k-points, on the structure relaxed from parallel spins. With the two compared states relaxed and with the full k-points, this state lies 33 meV per Ni below the state without moments."]}}